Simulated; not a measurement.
{"formula": "Ce2Pd2Cd", "space_group": "P4/mbm", "property": "a calculation that gave no result", "of": {"calculation": "a slab", "settings": {"faces": 3, "most_electrons": 2100, "hybrid_electrons": 1200, "states": true, "thickness": 12, "hybrid": false}, "face": "(2 0 1)", "cut": "1 of 2"}, "method": {"name": "a slab, for the crystal as relaxed in r²SCAN", "program": "dft"}, "notes": ["The remaining notes are on the crystal's structure and ground state.", "r²SCAN leaves the 4f electron of trivalent Ce at the Fermi level, which can make an insulator a metal. A partly filled 4f shell has several states in r²SCAN, and a calculation can end in one that is up to 0.1 eV per atom above the lowest.", "r²SCAN can give a metal moments that are too large, or that the real one lacks, and can choose the wrong order."], "caution": "Some of these results are doubtful; see the notes after them.", "structure": {"cell": {"a": 7.815, "c": 3.902}, "sites": [["Ce", "4g", 0.1749, 0.6749, 0], ["Pd", "4h", 0.3713, 0.8713, 0.5], ["Cd", "2b", 0, 0, 0.5]], "relaxed_in": "r²SCAN", "starting_structure": "a calculated one from the Materials Project"}, "ground_state": {"method": "r²SCAN", "program": "dft", "energy_above_hull_meV_per_atom": 0, "magnetic_order": "antiferromagnetic", "kind_of_order_is_decided_in_this_method": false}, "notes_on_the_results": {"notes": ["Those differ slightly, which adds to the error of any difference between the runs, and can by itself fail a check.", "The slab of (2 0 1) gave no values. A run needed more time or memory than it was given.", "The remaining notes are on the crystal's structure and ground state.", "The magnetic order is undecided, since the lowest states are too close to rank with confidence.", "A distortion to a lower symmetry strains the crystal by up to 0.3%, which is averaged out in the structure that is given."]}, "run_times": {"this_calculation": ["The learned potential PET-OMat, first guess at the structure, which DFT may not use (20 atoms): 10 s on 4 vCPUs (Intel Xeon).", "The learned potential PET-OMat, screening and relaxations of candidate slabs, 4 runs (at most 96 atoms): from 71 s (1 face) to 6.6 min (9 faces) on 16 vCPUs (AMD EPYC), summing to 10 min.", "r²SCAN relaxation in a fixed cell, with its SCF unconverged, 10 runs (40 atoms, spin-polarised, cell with vacuum): from 46 min (25 k-points) to 1.8 h (20 k-points) on 16 vCPUs, summing to 12 h.", "r²SCAN relaxation in a fixed cell, with its SCF unconverged (40 atoms, 25 k-points, spin-polarised, cell with vacuum): 87 min on 32 vCPUs (Intel Xeon).", "r²SCAN relaxation in a fixed cell, out of memory, 4 runs (40 atoms, spin-polarised, cell with vacuum): from 2 s to 3 s (both of those: 20 k-points) on 32 vCPUs, summing to 10 s.", "r²SCAN relaxation in a fixed cell (40 atoms, 20 k-points, spin-polarised, cell with vacuum, 11 steps): 34 min on 16 vCPUs (AMD EPYC).", "r²SCAN single point (40 atoms, 35 k-points, spin-polarised, cell with vacuum): 17 min on 16 vCPUs (AMD EPYC).", "r²SCAN single point, with its SCF unconverged (20 atoms, 420 k-points, spin-polarised): 1.8 h on 16 vCPUs (Intel Xeon).", "r²SCAN single point (20 atoms, 420 k-points, spin-polarised): 73 min on 32 vCPUs (Intel Xeon).", "Together these used 325 vCPU-hours."]}}